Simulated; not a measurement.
{"property": "XPS core-level shifts at a defect", "host": "bixbyite In₂O₃", "formula": "In2O3", "space_group": "Ia-3", "defect": "an interstitial O", "symbol": "O_i(0)", "charge": 0, "series": ["Core-level shifts of the host's atoms around native defects in bixbyite In₂O₃"], "method": "Every value is calculated by DFT, and not measured, in the plane-wave PAW program VASP 6.6.1. The cell has 160 sites, on a lattice from r²SCAN in our DFT code, with one mean-value k-point, a cutoff of 410 eV and the PAW files In_d and O. The start is the lowest state of this charge in an earlier search of many sites, shapes and spins, in r²SCAN and HSE06. Its relaxation is in the meta-GGA r²SCAN, as a closed shell. That state's bonds, charges and core levels are used to choose at most three atoms, within 5.5 Å of the defect. On that structure, r²SCAN, the screened hybrid HSE06 and the GGA PBEsol give each one's binding energy as the difference of two total energies (ΔSCF), without and with a whole core hole. Its electron leaves the cell, the valence electrons relax, and the atoms and the other core electrons are held. The hole has no spin, and there is no spin–orbit coupling. Such an energy holds a constant of the PAW file, so only its shift is given, from a reference in the same supercell. Our own code aligns each cell with the perfect one by its far atoms' core levels, and takes out the potential of a charged defect's images, as Kumagai and Oba's point charges (Phys. Rev. B 89, 195205) in the crystal's calculated static permittivity. Bader charges are from critic2, with the smooth valence density summed in the whole density's basins, so they can differ from all-electron ones. The warm-ups start from neutral atoms' density, which in a charged cell draws a harmless warning from VASP's mixer (BRMIX).", "definitions": "A positive shift is to a higher binding energy. It's that between two peaks of one sample, with one Fermi level, in the limit of few defects. A defect that moves the Fermi level also moves all the peaks together, which isn't counted. A charged defect's own potential is counted, with no screening by free carriers or by a nearby defect of the other sign. The initial-state part is from the Kohn–Sham core level in the ground state, and the screening part is the rest, which is negative where the electrons screen the hole better than at the reference. The final state is the one that an SCF with a closed shell reached, and there are no satellites, widths or intensities. Few atoms lie beside a dilute defect, so a shift doesn't show that its peak could be seen. A small v is a vacancy.", "lab_check": "This method missed its lab check, whose mark was a mean miss of 25%. On 36 shifts of a host's atom with one or two known bonds changed, r²SCAN's mean miss was 0.63 eV, or 56% of the measured shifts' mean size (59% in HSE06 and 52% in PBEsol). Of the 34 that were measured at 0.3 eV or more, it gave 33 the right sign and 1 almost no shift, but it gave the smaller shift of Si–H in silicon the wrong sign. All are lines of O, C, Si, Ge or As, so no metal's line was checked, and none was measured at a lone defect in a bulk crystal. They are of the same bond at a surface, at an interface or in a film, where its strain, screening and charge differ. Our shift was too large in 13 of the 14 where our defect was charged (mostly O–H), and too small in 15 of the 22 where it was neutral. On 6 shifts between two forms of a guest, mostly in heavily doped or implanted samples, r²SCAN's mean miss was 2.55 eV (89%), with every sign right. Most of that miss is from two shifts in SiO₂ between forms of opposite charge, which it made about 2.5 times too large.", "known_error": "In our tests in r²SCAN, a cell about twice as large moved 35 shifts at 16 charged defects by a mean 0.02 eV (1.5% of their mean size) and at most 0.08, and 12 shifts at 6 neutral ones by a mean 0.04 eV (6%) and at most 0.15, at a deep defect in silicon. A cutoff of 600 eV with harder PAW files for the light elements moved 20 shifts by a mean 0.01 eV (0.7%). Like atoms' core levels in the perfect cells differ by up to 0.04 eV, and mostly by under 0.01, so a shift of under 0.1 eV means little. Searching 61 defects again, with three times the random moves, found a lower state at 7 of their 183 stable charges (4%).", "lines": [{"line": "O 1s", "atom": "O1", "which": "part of the defect itself, on no site of O's own or sharing one", "neighbours_in_r²SCAN": "1 O at 1.50 Å and 2 In at 2.09 to 2.16 Å", "Bader_charge_in_r²SCAN_e": -0.69, "against": "the line of O in the perfect crystal", "shift_eV": {"r²SCAN": 1.68, "HSE06": 1.81, "PBEsol": 1.55}, "agreement_between_methods": "The three methods agree on the sign. They span 0.26 eV, or 15% of their mean size.", "parts_in_r²SCAN_eV": {"initial_state": 1.16, "screening": 0.52}, "alignment_and_images_included_in_r²SCAN_eV": 0.04, "reference_sites_in_r²SCAN": [{"neighbours": "4 In at 2.13 to 2.23 Å", "Bader_charge_e": -1.29}]}, {"line": "In 3d", "atom": "In4", "which": "the In whose bonds the defect changes most, or one of several such, which is on or near a site of its own, 2.2 Å from the nearest part of the defect", "neighbours_in_r²SCAN": "7 O at 2.16 to 2.24 Å", "Bader_charge_in_r²SCAN_e": 1.98, "against": "the line of In on the same kind of site in the perfect crystal", "shift_eV": {"r²SCAN": -0.03, "HSE06": -0.04, "PBEsol": -0.04}, "shift_from_the_mean_line_of_all_its_sites_eV": {"r²SCAN": -0.02, "HSE06": -0.02, "PBEsol": -0.03}, "agreement_between_methods": "The three methods agree that it's within 0.1 eV of zero. They span 0.01 eV.", "parts_in_r²SCAN_eV": {"initial_state": -0.08, "screening": 0.05}, "alignment_and_images_included_in_r²SCAN_eV": 0.04, "reference_sites_in_r²SCAN": [{"share": 0.25, "neighbours": "6 O at 2.18 Å", "Bader_charge_e": 1.94, "shift_from_the_mean_eV": -0.04}, {"is_this_atom's": true, "share": 0.75, "neighbours": "6 O at 2.13 to 2.23 Å", "Bader_charge_e": 1.93, "shift_from_the_mean_eV": 0.01}]}, {"line": "O 1s", "atom": "O2", "which": "of the O at and around the defect, the one with the largest initial-state shift, which is bonded to the defect's own O", "neighbours_in_r²SCAN": "1 O at 1.50 Å and 3 In at 2.13 to 2.23 Å", "Bader_charge_in_r²SCAN_e": -0.74, "against": "the line of O in the perfect crystal", "shift_eV": {"r²SCAN": 2.11, "HSE06": 2.19, "PBEsol": 2.01}, "agreement_between_methods": "The three methods agree on the sign. They span 0.18 eV, or 9% of their mean size.", "parts_in_r²SCAN_eV": {"initial_state": 1.73, "screening": 0.38}, "alignment_and_images_included_in_r²SCAN_eV": 0.04, "reference_sites_in_r²SCAN": [{"neighbours": "4 In at 2.13 to 2.23 Å", "Bader_charge_e": -1.29}]}], "structure_in_r²SCAN": {"shape": "One O lies between the sites, with 1 O at 1.50 Å and 2 In at 2.09 to 2.16 Å. Of the host's other atoms, these have drawn apart: In–O from 2.21 to 2.97 Å.", "largest_force_eV_per_Å": 0.04, "triplet_above_the_closed_shell_at_this_structure_and_k_point_eV": 2.24, "nearest_and_most_shifted_atoms": {"columns": "atom, x, y and z (Å from the defect's middle), Bader charge (e), and initial-state shift (eV; In 3d and O 1s) from its own site in the perfect crystal, or for one of the defect's own atoms from its reference", "rows": ["O1 0.000 0.000 0.000 -0.69 +1.16", "O2 -0.743 1.290 -0.149 -0.74 +1.73", "In3 1.383 0.116 1.558 +1.94 -0.15", "In4 -1.396 -0.235 -1.637 +1.98 -0.08", "O5 -2.372 -1.263 -0.003 -1.28 -0.12", "O6 2.372 1.452 0.012 -1.28 +0.04", "O7 2.400 -1.373 0.449 -1.28 -0.03", "O8 0.137 -1.370 2.449 -1.28 -0.07", "In9 0.878 2.419 -1.162 +1.94 +0.10", "O10 0.085 1.041 -2.727 -1.28 -0.02", "O11 0.007 -1.781 -2.348 -1.28 -0.11", "O12 0.052 1.421 2.774 -1.29 +0.21", "In13 -1.331 2.505 1.499 +1.94 +0.06", "In14 -1.308 -2.626 1.366 +1.94 +0.07", "In15 1.548 -2.657 -1.146 +1.94 +0.04", "O16 0.013 -3.621 -0.035 -1.28 +0.03", "O17 2.858 1.019 2.784 -1.28 +0.21", "O18 -2.338 3.874 2.763 -1.28 +0.16"]}, "primitive_cell_Å": ["5.0785 5.0785 5.0785", "5.0785 -5.0785 -5.0785", "-5.0785 5.0785 -5.0785"], "supercell_matrix": [[-1, 1, 0], [-1, -1, -2], [-1, -2, -1]], "nearest_image_Å": 14.4}, "run_times": ["r²SCAN relaxation in VASP, with core levels and a triplet's single point (161 atoms): 1,659 s on 16 vCPUs (AMD EPYC).", "r²SCAN relaxation of the perfect cell in VASP, with core levels and Bader charges (160 atoms): 545 s on 16 vCPUs (AMD EPYC).", "r²SCAN single point in VASP, and its Bader charges in critic2, 2 runs (160 to 161 atoms): 611 to 965 s each on 16 vCPUs (AMD EPYC).", "r²SCAN single points without a core hole and with each, in VASP, from a semilocal warm-up, 3 runs (160 to 161 atoms): 1,473 to 4,026 s each on 16 vCPUs (AMD EPYC).", "HSE06 single point without a core hole, in VASP, from a semilocal warm-up, 2 runs (160 to 161 atoms): 1,614 to 2,595 s each on 16 vCPUs (AMD EPYC, Intel Xeon).", "HSE06 single point with a core hole, in VASP, from a semilocal warm-up, 6 runs (160 to 161 atoms): 1,408 to 2,891 s each on 16 vCPUs (AMD EPYC, Intel Xeon).", "PBEsol single points without a core hole and with each, in VASP, from a semilocal warm-up, 3 runs (160 to 161 atoms): 446 to 1,520 s each on 16 vCPUs (AMD EPYC).", "PBEsol single point without a core hole, in VASP, from a semilocal warm-up (160 atoms): 215 s on 16 vCPUs (AMD EPYC)."]}